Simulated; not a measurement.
{"formula": "GaSe2", "space_group": "Pm", "property": "effective masses", "method": {"name": "r²SCAN+rVV10 without spin–orbit coupling or phonons, as the bare bands' conductivity masses, averaged over each edge's carriers at 300 K", "program": "The DFT code and BoltzTraP2 26.3.1"}, "notes": ["The layers lie in the bc plane.", "A carrier's mass is the harmonic mean over directions.", "The distance to the next band is the least at one k-point, among the states within 0.1 eV of the edge.", "Coordinates of k are in the reciprocal axes of the conventional cell."], "caution": "Some of these results are doubtful; see the notes after them.", "structure": {"cell": {"a": 5.867, "b": 3.723, "c": 7.082, "beta": 102.98}, "sites": [["Ga", "1a", 0, 0, 0], ["Ga", "1b", 0.2765, 0.5, 0.7404], ["Se", "1a", 0.2922, 0, 0.4964], ["Se", "1a", 0.4132, 0, 0.9957], ["Se", "1a", 0.9043, 0, 0.3063], ["Se", "1b", 0.8606, 0.5, 0.7764]], "relaxed_in": "r²SCAN+rVV10", "starting_structure": "a calculated one from the Alexandria database"}, "values": {"electron_mass_mₑ": 0.28, "electron_masses_by_direction_mₑ": {"along b": 0.17, "at 17° from the normal to the ab plane": 0.4, "at 17° from a": 0.45}, "electron_mass_within_layers_mₑ": 0.24, "electron_density_of_states_mass_mₑ": 0.48, "effective_density_of_conduction_states_at_300_K_per_cm3": 8.2e+18, "conduction_bottom_at": "near k = (0.16, 0, 0.18)", "distance_to_the_next_conduction_band_eV": 0.63, "hole_mass_mₑ": 0.64, "hole_masses_by_direction_mₑ": {"along b": 0.26, "along [101]": 1.2, "at 11° from [10−1]": 12}, "hole_mass_within_layers_mₑ": 0.47, "hole_density_of_states_mass_mₑ": 1.4, "effective_density_of_valence_states_at_300_K_per_cm3": 4.3e+19, "valence_top_at": "zone-boundary point k = (0, 0, 0.5)", "distance_to_the_next_valence_band_eV": 1.24}, "ground_state": {"method": "r²SCAN+rVV10", "program": "dft", "energy_above_hull_meV_per_atom": 105, "magnetic_order": "none"}, "notes_on_the_results": {"notes": ["The gap of these bands, 0.31 eV, is well under HSE06's with spin–orbit coupling, 0.81, so a light band's mass is probably too light.", "The remaining notes are on the crystal's structure and ground state.", "The crystal's relaxation began in space group P1 with 6 atoms in the primitive cell, and ended within 0.03 Å of the higher symmetry of space group Pm.", "In r²SCAN+rVV10, a gap as narrow as this crystal's is often half the real one, or less."], "on_the_method": {"known_error": "These bands' gap is far from HSE06's, which our tests don't cover, and a light band's mass can then be off by a factor of two or more."}}, "run_times": {"this_property": ["r²SCAN+rVV10 single point with band energies, 5 runs (6 atoms, 168 k-points): from 10 s (bands at 182 k-points) to 14 s (bands at 320 k-points) on 16 vCPUs, summing to 63 s.", "r²SCAN+rVV10 single point with band energies (6 atoms, 168 k-points, bands at 1 k-point): 17 s on 4 vCPUs (AMD EPYC).", "BoltzTraP2, band interpolation and Boltzmann transport (6 atoms, 2 bands, 685 irreducible k-points): 12 s on 4 vCPUs (AMD EPYC).", "Together these used 19 vCPU-minutes."]}}